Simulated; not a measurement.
{"formula": "Ti3MoC3", "space_group": "Cmcm", "property": "Bader charges", "method": {"name": "r²SCAN, with Bader's analysis of the density", "program": "our DFT code", "known_error": "In our tests on over 100 crystals, our DFT code's and VASP's mean charges of an element differed by 0.01 e in the median, and by about 0.3 e at most, in perchlorates, where our DFT code's match a calculation with all the electrons."}, "notes": ["A Bader charge is not an oxidation state: in a salt it's usually smaller, and in an alloy it also counts how the atoms share the space.", "Our own script averages the atoms' charges, and gives any maximum of the density on a bond between two like atoms of a non-metal or metalloid to those atoms.", "Electrons between the atoms, as in an electride, count as an atom's unless the density has a maximum there."], "structure": {"cell": {"a": 8.65, "b": 8.43, "c": 4.321}, "sites": [["Ti", "4c", 0, 0.1199, 0.25], ["Ti", "8g", 0.2382, 0.8721, 0.25], ["Mo", "4c", 0, 0.6051, 0.25], ["C", "4c", 0, 0.8675, 0.25], ["C", "8g", 0.2501, 0.625, 0.25]], "relaxed_in": "r²SCAN", "starting_structure": "a calculated one from the Alexandria database"}, "values": {"mean_charges_e": {"Ti": 1.68, "Mo": 0.45, "C": -1.83}, "mean_basin_volumes_Å3": {"Ti": 8.4, "Mo": 17.4, "C": 12.0}}, "ground_state": {"method": "r²SCAN", "program": "our DFT code", "energy_above_hull_meV_per_atom": 81, "magnetic_order": "none"}, "run_times": {"this_property": ["Our DFT code, r²SCAN single point with Bader charges (14 atoms, 512 k-points): 13 s on 16 vCPUs (AMD EPYC)."]}}